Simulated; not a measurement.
{"formula": "HgAsP", "space_group": "Cm", "property": "band gap", "method": {"name": "HSE06, without phonons or spin–orbit coupling, but for the values that name the coupling", "program": "dft", "known_error": "In our tests HSE06 closed several narrow gaps, of up to 0.3 eV, and an optical one of 0.75 eV. A zero can also be false where the real crystal has a lower symmetry."}, "values": {"band_gap_eV": 0.0, "band_gap_with_spin_orbit_eV": 0.0}, "structure": {"cell": {"a": 8.132, "b": 3.441, "c": 5.045, "beta": 104.61}, "sites": [["Hg", "2a", 0, 0, 0], ["As", "2a", 0.284, 0, 0.3745], ["P", "2a", 0.7225, 0, 0.6475]], "relaxed_in": "r²SCAN+rVV10", "starting_structure": "a calculated one from the Alexandria database"}, "ground_state": {"method": "r²SCAN+rVV10", "program": "dft", "energy_above_hull_meV_per_atom": 41, "band_gap_eV": 0.0, "band_gap_with_spin_orbit_eV": 0.0, "magnetic_order": "none"}, "notes_on_the_results": {"notes": ["The valence and conduction bands overlap, by at least 0.54 eV.", "When HSE06 is made self-consistent with spin–orbit coupling, any gap is still under 0.05 eV."]}, "run_times": {"this_property": ["HSE06 single point with band energies (3 atoms, 240 k-points, bands at 6 k-points): 75 s on 16 vCPUs (AMD EPYC).", "HSE06+SOC single point with band energies (3 atoms, 240 k-points, bands at 3 k-points): 3.4 min on 16 vCPUs (AMD EPYC).", "Together these used 74 vCPU-minutes."]}}